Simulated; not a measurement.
{"formula": "CdCN3H6I3", "space_group": "Cc", "property": "infrared spectrum", "method": {"name": "r²SCAN+rVV10, from the harmonic vibrations at Γ and the Born charges, with the response to a field in r²SCAN", "program": "dft", "known_error": "In our tests of r²SCAN on 200 measured infrared and Raman lines of 41 crystals, half of the frequencies were within 1.6% and nine in ten within 7%, soft ones worst, but no intensity was compared with a measurement."}, "notes": ["By symmetry, the optical modes are 40A′ + 41A″, seen in both Raman and infrared spectra.", "Only a few kinds of bond are examined in naming a mode's motion, so it may also stretch others.", "The lines are at their harmonic, transverse frequencies. Stability away from Γ wasn't calculated. Intensities are areas, averaged over directions and for a mole of the formula as it's written. A relative one has the largest as 100. Brackets give the direction of the field that is absorbed. Only the main shares of the kinetic energy are given.", "Harmonic stretches of bonds to H lie several per cent above the real ones.", "The values leave out spin–orbit coupling.", "The remaining notes are on the crystal's structure and ground state.", "The gap in r²SCAN+rVV10 is typically 20 to 30% too narrow, by our tests.", "With spin–orbit coupling a gap in r²SCAN+rVV10 is usually too narrow, so it needn't be nearer the real one than the gap without."], "caution": "Some of these results are doubtful; see the notes after them.", "structure": {"cell": {"a": 8.247, "b": 16.188, "c": 8.092, "beta": 106.2}, "sites": [["Cd", "4a", 0, 0.0463, 0], ["C", "4a", 0.0376, 0.3182, 0.5825], ["N", "4a", 0.0177, 0.355, 0.431], ["N", "4a", 0.0175, 0.3611, 0.7153], ["N", "4a", 0.082, 0.2391, 0.6022], ["H", "4a", 0.0162, 0.331, 0.8244], ["H", "4a", 0.0224, 0.3215, 0.327], ["H", "4a", 0.0939, 0.2109, 0.7161], ["H", "4a", 0.11, 0.2065, 0.5075], ["H", "4a", 0.4624, 0.0825, 0.1946], ["H", "4a", 0.4701, 0.0871, 0.9118], ["I", "4a", 0.0559, 0.2121, 0.0782], ["I", "4a", 0.2828, 0.0477, 0.5056], ["I", "4a", 0.295, 0.4504, 0.1498]], "relaxed_in": "r²SCAN+rVV10", "starting_structure": "a calculated one from the Materials Project"}, "values": {"infrared_active_lines": 81, "strongest_line_cm-1": 1682, "its_intensity_km_per_mol": 878, "total_intensity_km_per_mol": 7545, "highest_polar_longitudinal_frequency_cm-1": 3642, "lines": [{"frequency_cm-1": 19, "symmetry": "A″ (∥ b)", "relative_intensity": 0, "raman_active": true, "kinetic_energy": "I 70%, N 20%"}, {"frequency_cm-1": 26, "symmetry": "A′ (⊥ b)", "relative_intensity": 0, "raman_active": true, "kinetic_energy": "I 68%, Cd 26%"}, {"frequency_cm-1": 27, "symmetry": "A″ (∥ b)", "relative_intensity": 0, "raman_active": true, "kinetic_energy": "I 81%"}, {"frequency_cm-1": 33, "symmetry": "A′ (⊥ b)", "relative_intensity": 0, "raman_active": true, "kinetic_energy": "I 83%"}, {"frequency_cm-1": 35, "symmetry": "A″ (∥ b)", "relative_intensity": 0, "raman_active": true, "kinetic_energy": "I 57%, Cd 36%"}, {"frequency_cm-1": 38, "symmetry": "A′ (⊥ b)", "relative_intensity": 0, "raman_active": true, "kinetic_energy": "I 77%"}, {"frequency_cm-1": 40, "symmetry": "A″ (∥ b)", "relative_intensity": 0, "raman_active": true, "kinetic_energy": "I 68%, N 19%"}, {"frequency_cm-1": 41, "symmetry": "A′ (⊥ b)", "relative_intensity": 0, "raman_active": true, "kinetic_energy": "I 66%, Cd 21%"}, {"frequency_cm-1": 45, "symmetry": "A′ (⊥ b)", "relative_intensity": 0, "raman_active": true, "kinetic_energy": "I 75%, Cd 19%"}, {"frequency_cm-1": 45, "symmetry": "A″ (∥ b)", "relative_intensity": 0, "raman_active": true, "kinetic_energy": "I 58%, N 27%"}, {"frequency_cm-1": 50, "symmetry": "A″ (∥ b)", "relative_intensity": 0, "raman_active": true, "kinetic_energy": "I 49%, Cd 36%"}, {"frequency_cm-1": 51, "symmetry": "A′ (⊥ b)", "relative_intensity": 2, "raman_active": true, "kinetic_energy": "N 54%, I 24%"}, {"frequency_cm-1": 51, "symmetry": "A′ (⊥ b)", "relative_intensity": 0, "raman_active": true, "kinetic_energy": "I 69%, N 20%"}, {"frequency_cm-1": 57, "symmetry": "A″ (∥ b)", "relative_intensity": 0, "raman_active": true, "kinetic_energy": "I 72%, Cd 16%"}, {"frequency_cm-1": 66, "symmetry": "A″ (∥ b)", "relative_intensity": 0, "raman_active": true, "kinetic_energy": "N 50%, I 32%"}, {"frequency_cm-1": 67, "symmetry": "A′ (⊥ b)", "relative_intensity": 0, "raman_active": true, "kinetic_energy": "N 58%, I 25%"}, {"frequency_cm-1": 73, "symmetry": "A″ (∥ b)", "relative_intensity": 0, "raman_active": true, "kinetic_energy": "I 62%, N 25%"}, {"frequency_cm-1": 86, "symmetry": "A′ (⊥ b)", "relative_intensity": 0, "raman_active": true, "kinetic_energy": "N 74%, H 15%", "motion": "turns CH₆N₃ groups"}, {"frequency_cm-1": 87, "symmetry": "A″ (∥ b)", "relative_intensity": 0, "raman_active": true, "kinetic_energy": "N 72%, H 15%", "motion": "turns CH₆N₃ groups"}, {"frequency_cm-1": 102, "symmetry": "A″ (∥ b)", "relative_intensity": 0, "raman_active": true, "kinetic_energy": "N 72%, H 16%", "motion": "turns CH₆N₃ groups"}, {"frequency_cm-1": 105, "symmetry": "A′ (⊥ b)", "relative_intensity": 3, "raman_active": true, "kinetic_energy": "N 60%, I 16%"}, {"frequency_cm-1": 105, "symmetry": "A″ (∥ b)", "relative_intensity": 3, "raman_active": true, "kinetic_energy": "N 57%, I 19%", "motion": "shifts CH₆N₃ groups"}, {"frequency_cm-1": 107, "symmetry": "A′ (⊥ b)", "relative_intensity": 0, "raman_active": true, "kinetic_energy": "N 64%"}, {"frequency_cm-1": 114, "symmetry": "A′ (⊥ b)", "relative_intensity": 4, "raman_active": true, "kinetic_energy": "I 59%, Cd 31%", "motion": "stretches Cd–I"}, {"frequency_cm-1": 118, "symmetry": "A′ (⊥ b)", "relative_intensity": 1, "raman_active": true, "kinetic_energy": "I 82%", "motion": "stretches Cd–I"}, {"frequency_cm-1": 120, "symmetry": "A″ (∥ b)", "relative_intensity": 0, "raman_active": true, "kinetic_energy": "N 50%, I 30%"}, {"frequency_cm-1": 122, "symmetry": "A′ (⊥ b)", "relative_intensity": 4, "raman_active": true, "kinetic_energy": "N 60%, H 16%, I 15%"}, {"frequency_cm-1": 123, "symmetry": "A″ (∥ b)", "relative_intensity": 0, "raman_active": true, "kinetic_energy": "I 74%, N 17%"}, {"frequency_cm-1": 131, "symmetry": "A″ (∥ b)", "relative_intensity": 0, "raman_active": true, "kinetic_energy": "I 55%, Cd 44%", "motion": "stretches Cd–I"}, {"frequency_cm-1": 145, "symmetry": "A″ (∥ b)", "relative_intensity": 0, "raman_active": true, "kinetic_energy": "Cd 51%, I 48%", "motion": "stretches Cd–I"}, {"frequency_cm-1": 148, "symmetry": "A′ (⊥ b)", "relative_intensity": 5, "raman_active": true, "kinetic_energy": "Cd 55%, I 42%", "motion": "stretches Cd–I"}, {"frequency_cm-1": 159, "symmetry": "A″ (∥ b)", "relative_intensity": 8, "raman_active": true, "kinetic_energy": "Cd 59%, I 40%", "motion": "stretches Cd–I"}, {"frequency_cm-1": 160, "symmetry": "A′ (⊥ b)", "relative_intensity": 0, "raman_active": true, "kinetic_energy": "Cd 58%, I 42%", "motion": "stretches Cd–I"}, {"frequency_cm-1": 287, "symmetry": "A′ (⊥ b)", "relative_intensity": 19, "raman_active": true, "kinetic_energy": "H 92%", "motion": "bends CH₆N₃ groups"}, {"frequency_cm-1": 299, "symmetry": "A″ (∥ b)", "relative_intensity": 0, "raman_active": true, "kinetic_energy": "H 87%", "motion": "bends CH₆N₃ groups"}, {"frequency_cm-1": 311, "symmetry": "A″ (∥ b)", "relative_intensity": 0, "raman_active": true, "kinetic_energy": "H 97%", "motion": "bends CH₆N₃ groups"}, {"frequency_cm-1": 315, "symmetry": "A′ (⊥ b)", "relative_intensity": 28, "raman_active": true, "kinetic_energy": "H 90%", "motion": "bends CH₆N₃ groups"}, {"frequency_cm-1": 384, "symmetry": "A′ (⊥ b)", "relative_intensity": 9, "raman_active": true, "kinetic_energy": "H 86%", "motion": "bends CH₆N₃ groups"}, {"frequency_cm-1": 391, "symmetry": "A″ (∥ b)", "relative_intensity": 2, "raman_active": true, "kinetic_energy": "H 84%", "motion": "bends CH₆N₃ groups"}, {"frequency_cm-1": 461, "symmetry": "A″ (∥ b)", "relative_intensity": 13, "raman_active": true, "kinetic_energy": "H 84%, N 15%", "motion": "bends CH₆N₃ groups"}, {"frequency_cm-1": 480, "symmetry": "A′ (⊥ b)", "relative_intensity": 71, "raman_active": true, "kinetic_energy": "H 85%", "motion": "bends CH₆N₃ groups"}, {"frequency_cm-1": 504, "symmetry": "A′ (⊥ b)", "relative_intensity": 2, "raman_active": true, "kinetic_energy": "N 50%, H 41%", "motion": "bends CH₆N₃ groups"}, {"frequency_cm-1": 504, "symmetry": "A″ (∥ b)", "relative_intensity": 0, "raman_active": true, "kinetic_energy": "N 50%, H 41%", "motion": "bends CH₆N₃ groups"}, {"frequency_cm-1": 517, "symmetry": "A′ (⊥ b)", "relative_intensity": 2, "raman_active": true, "kinetic_energy": "N 49%, H 42%", "motion": "bends CH₆N₃ groups"}, {"frequency_cm-1": 518, "symmetry": "A″ (∥ b)", "relative_intensity": 2, "raman_active": true, "kinetic_energy": "N 50%, H 41%", "motion": "bends CH₆N₃ groups"}, {"frequency_cm-1": 615, "symmetry": "A″ (∥ b)", "relative_intensity": 0, "raman_active": true, "kinetic_energy": "H 98%", "motion": "bends CH₆N₃ groups"}, {"frequency_cm-1": 622, "symmetry": "A′ (⊥ b)", "relative_intensity": 0, "raman_active": true, "kinetic_energy": "H 97%", "motion": "bends CH₆N₃ groups"}, {"frequency_cm-1": 627, "symmetry": "A″ (∥ b)", "relative_intensity": 0, "raman_active": true, "kinetic_energy": "H 95%", "motion": "bends CH₆N₃ groups"}, {"frequency_cm-1": 627, "symmetry": "A′ (⊥ b)", "relative_intensity": 2, "raman_active": true, "kinetic_energy": "H 96%", "motion": "bends CH₆N₃ groups"}, {"frequency_cm-1": 716, "symmetry": "A″ (∥ b)", "relative_intensity": 0, "raman_active": true, "kinetic_energy": "C 79%", "motion": "bends CH₆N₃ groups"}, {"frequency_cm-1": 716, "symmetry": "A′ (⊥ b)", "relative_intensity": 0, "raman_active": true, "kinetic_energy": "C 79%", "motion": "bends CH₆N₃ groups"}, {"frequency_cm-1": 1026, "symmetry": "A″ (∥ b)", "relative_intensity": 0, "raman_active": true, "kinetic_energy": "N 81%, H 19%", "motion": "stretches C–N symmetrically"}, {"frequency_cm-1": 1027, "symmetry": "A′ (⊥ b)", "relative_intensity": 0, "raman_active": true, "kinetic_energy": "N 82%, H 18%", "motion": "stretches C–N symmetrically"}, {"frequency_cm-1": 1041, "symmetry": "A′ (⊥ b)", "relative_intensity": 0, "raman_active": true, "kinetic_energy": "H 82%, N 17%", "motion": "bends CH₆N₃ groups"}, {"frequency_cm-1": 1044, "symmetry": "A″ (∥ b)", "relative_intensity": 0, "raman_active": true, "kinetic_energy": "H 82%, N 18%", "motion": "bends CH₆N₃ groups"}, {"frequency_cm-1": 1119, "symmetry": "A′ (⊥ b)", "relative_intensity": 0, "raman_active": true, "kinetic_energy": "H 63%, N 35%", "motion": "bends CH₆N₃ groups"}, {"frequency_cm-1": 1122, "symmetry": "A″ (∥ b)", "relative_intensity": 2, "raman_active": true, "kinetic_energy": "H 63%, N 35%", "motion": "bends CH₆N₃ groups"}, {"frequency_cm-1": 1139, "symmetry": "A″ (∥ b)", "relative_intensity": 0, "raman_active": true, "kinetic_energy": "H 65%, N 33%", "motion": "bends CH₆N₃ groups"}, {"frequency_cm-1": 1141, "symmetry": "A′ (⊥ b)", "relative_intensity": 0, "raman_active": true, "kinetic_energy": "H 64%, N 33%", "motion": "bends CH₆N₃ groups"}, {"frequency_cm-1": 1562, "symmetry": "A′ (⊥ b)", "relative_intensity": 0, "raman_active": true, "kinetic_energy": "H 76%, C 22%", "motion": "bends CH₆N₃ groups"}, {"frequency_cm-1": 1562, "symmetry": "A″ (∥ b)", "relative_intensity": 0, "raman_active": true, "kinetic_energy": "H 76%, C 22%", "motion": "bends CH₆N₃ groups"}, {"frequency_cm-1": 1567, "symmetry": "A′ (⊥ b)", "relative_intensity": 0, "raman_active": true, "kinetic_energy": "H 77%, C 21%", "motion": "bends CH₆N₃ groups"}, {"frequency_cm-1": 1569, "symmetry": "A″ (∥ b)", "relative_intensity": 0, "raman_active": true, "kinetic_energy": "H 75%, C 24%", "motion": "bends CH₆N₃ groups"}, {"frequency_cm-1": 1648, "symmetry": "A″ (∥ b)", "relative_intensity": 3, "raman_active": true, "kinetic_energy": "H 86%", "motion": "bends CH₆N₃ groups"}, {"frequency_cm-1": 1650, "symmetry": "A′ (⊥ b)", "relative_intensity": 1, "raman_active": true, "kinetic_energy": "H 85%", "motion": "bends CH₆N₃ groups"}, {"frequency_cm-1": 1666, "symmetry": "A′ (⊥ b)", "relative_intensity": 63, "raman_active": true, "kinetic_energy": "C 45%, N 28%, H 27%", "motion": "stretches C–N antisymmetrically"}, {"frequency_cm-1": 1671, "symmetry": "A″ (∥ b)", "relative_intensity": 0, "raman_active": true, "kinetic_energy": "C 46%, N 29%, H 25%", "motion": "stretches C–N antisymmetrically"}, {"frequency_cm-1": 1678, "symmetry": "A′ (⊥ b)", "relative_intensity": 46, "raman_active": true, "kinetic_energy": "C 46%, N 29%, H 25%", "motion": "stretches C–N antisymmetrically"}, {"frequency_cm-1": 1682, "symmetry": "A″ (∥ b)", "relative_intensity": 100, "raman_active": true, "kinetic_energy": "C 43%, N 28%, H 28%", "motion": "stretches C–N antisymmetrically"}, {"frequency_cm-1": 3454, "symmetry": "A′ (⊥ b)", "relative_intensity": 57, "raman_active": true, "kinetic_energy": "H 96%", "motion": "stretches N–H symmetrically"}, {"frequency_cm-1": 3454, "symmetry": "A″ (∥ b)", "relative_intensity": 5, "raman_active": true, "kinetic_energy": "H 96%", "motion": "stretches N–H symmetrically"}, {"frequency_cm-1": 3479, "symmetry": "A′ (⊥ b)", "relative_intensity": 36, "raman_active": true, "kinetic_energy": "H 96%", "motion": "stretches N–H symmetrically"}, {"frequency_cm-1": 3479, "symmetry": "A″ (∥ b)", "relative_intensity": 8, "raman_active": true, "kinetic_energy": "H 96%", "motion": "stretches N–H symmetrically"}, {"frequency_cm-1": 3523, "symmetry": "A′ (⊥ b)", "relative_intensity": 0, "raman_active": true, "kinetic_energy": "H 96%", "motion": "stretches N–H symmetrically"}, {"frequency_cm-1": 3526, "symmetry": "A″ (∥ b)", "relative_intensity": 35, "raman_active": true, "kinetic_energy": "H 96%", "motion": "stretches N–H symmetrically"}, {"frequency_cm-1": 3572, "symmetry": "A′ (⊥ b)", "relative_intensity": 54, "raman_active": true, "kinetic_energy": "H 90%", "motion": "stretches N–H antisymmetrically"}, {"frequency_cm-1": 3573, "symmetry": "A″ (∥ b)", "relative_intensity": 68, "raman_active": true, "kinetic_energy": "H 90%", "motion": "stretches N–H antisymmetrically"}, {"frequency_cm-1": 3596, "symmetry": "A″ (∥ b)", "relative_intensity": 97, "raman_active": true, "kinetic_energy": "H 90%", "motion": "stretches N–H antisymmetrically"}, {"frequency_cm-1": 3597, "symmetry": "A′ (⊥ b)", "relative_intensity": 43, "raman_active": true, "kinetic_energy": "H 90%", "motion": "stretches N–H antisymmetrically"}, {"frequency_cm-1": 3638, "symmetry": "A′ (⊥ b)", "relative_intensity": 54, "raman_active": true, "kinetic_energy": "H 90%", "motion": "stretches N–H antisymmetrically"}, {"frequency_cm-1": 3638, "symmetry": "A″ (∥ b)", "relative_intensity": 0, "raman_active": true, "kinetic_energy": "H 90%", "motion": "stretches N–H antisymmetrically"}]}, "ground_state": {"method": "r²SCAN+rVV10", "program": "dft", "energy_above_hull_meV_per_atom": 14, "magnetic_order": "none"}, "notes_on_the_results": {"notes": ["The second strongest line, at 3596 cm⁻¹, is 97% as strong as the strongest, so a small error could make them change places.", "The Born charges, as means over directions and each element's atoms, are 2.03 for Cd, 1.83 for C, −1.18 for N, 0.49 for H and −1.09 for I. A line's dipole needn't follow from the mean Born charges, since their principal values run from 0.40 to 2.58 for C, from −1.94 to −0.60 for N, from 0.23 to 0.97 for H and from −1.70 to −0.50 for I.", "The lowest vibration at Γ, at 19 cm⁻¹, is too near zero to tell whether the crystal would distort."]}, "run_times": {"this_property": ["r²SCAN+rVV10 finite-difference Γ-point phonons with their ground state (28 atoms, 3×3×3 k-mesh): 6.9 min on 16 vCPUs (AMD EPYC).", "r²SCAN DFPT permittivity and Born charges with their ground state (28 atoms, 3×3×3 k-mesh, further k-points of its own for the field's response): 43 s on 16 vCPUs (AMD EPYC).", "Together these used 2.0 vCPU-hours."]}}